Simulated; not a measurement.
{"formula": "CsRbRuO4", "space_group": "P2_1/m", "property": "magnetic ordering temperature, exchange couplings and magnons", "method": {"name": "r²SCAN fit to collinear orders' energies, with a classical Monte Carlo", "program": "The DFT code and UppASD 6.0.2", "known_error": "On insulators in our tests, it came within a quarter of the measured ordering temperature for 8 of 17, and was mostly too high."}, "notes": ["These values belong to the calculated collinear order, which may well not be the real one, and another order would have others.", "The couplings are from the energies of collinear orders, with the relaxed crystal held. 21 runs were made, in cells of up to 28 atoms. The k-meshes have 18 to 30 points.", "The model leaves out anisotropy, which can hold a collinear order against a small gain.", "The Curie–Weiss temperature is much rougher than an ordering temperature, and can have the wrong sign where couplings compete.", "A coupling's neighbours are the number of such pairs that an atom of its first site has, on average.", "With the same couplings, quantum spins S would have mean-field and Curie–Weiss temperatures (S + 1)/S times as large as these classical ones.", "The remaining notes are on the crystal's structure and ground state.", "r²SCAN can choose the wrong magnetic order, or give one to a crystal that really has none."], "caution": "Some of these results are doubtful; see the notes after them.", "values": {"neel_temperature_K": null, "mean_field_temperature_K": null, "curie_weiss_temperature_K": -7.1, "model_keeps_the_order": false, "magnon_bandwidth_meV": null, "mean_spins_with_what_they_induce_μB": {"Ru": 2.0}, "chief_couplings": [{"pair": "Ru–Ru", "distance_Å": 5.19, "neighbours": 2, "spins": "half opposed", "J_meV": 0.16}, {"pair": "Ru–Ru", "distance_Å": 5.56, "neighbours": 2, "spins": "half opposed", "J_meV": -0.44}, {"pair": "Ru–Ru", "distance_Å": 5.79, "neighbours": 2, "spins": "parallel", "J_meV": 0.12}, {"pair": "Ru–Ru", "distance_Å": 6.14, "neighbours": 2, "spins": "half opposed", "J_meV": -0.1}, {"pair": "Ru–Ru", "distance_Å": 6.29, "neighbours": 2, "spins": "opposed", "J_meV": -0.57}, {"pair": "Ru–Ru", "distance_Å": 7.74, "neighbours": 2, "spins": "half opposed", "J_meV": -0.07}, {"pair": "Ru–Ru", "distance_Å": 8.42, "neighbours": 2, "spins": "parallel", "J_meV": 0.02}, {"pair": "Ru–Ru", "distance_Å": 8.55, "neighbours": 4, "spins": "opposed", "J_meV": -0.01}, {"pair": "Ru–Ru", "distance_Å": 8.79, "neighbours": 2, "spins": "parallel", "J_meV": -0.01}]}, "structure": {"cell": {"a": 5.786, "b": 6.291, "c": 8.424, "beta": 106.17}, "sites": [["Cs", "2e", 0.1581, 0.25, 0.1243], ["Rb", "2e", 0.792, 0.25, 0.4852], ["Ru", "2e", 0.4006, 0.25, 0.7448], ["O", "2e", 0.3086, 0.25, 0.5219], ["O", "2e", 0.7188, 0.25, 0.8047], ["O", "4f", 0.276, 0.0172, 0.8038]], "relaxed_in": "r²SCAN", "starting_structure": "a calculated one from the Alexandria database"}, "ground_state": {"method": "r²SCAN", "program": "dft", "energy_above_hull_meV_per_atom": 19, "magnetic_order": "antiferromagnetic"}, "notes_on_the_results": {"notes": ["They are fitted to E = −Σ J e·e over pairs of unit vectors, so a positive J favours parallel spins. There are 9 couplings, out to 8.8 Å, which take in those of longer bonds. The fit has no separate term for one bond within that reach, at 7.81 Å, so its coupling is either missing or taken in by others. The fit misses the energies by 0.00 meV per spin, where those energies span 2.0 meV per spin.", "All of one atom's couplings add up to: Ru +1.42 meV. In such a sum each counts as positive where it favours this order. In the model, parallel spins lie 1.6 meV per spin above this order, with the structure held.", "Cooled in UppASD, the model ends in a spiral or canted state, 0.07 meV per spin below this order. That gain is 8.9% of the cooled state's energy. In that state the Ru–Ru pairs at 5.56 Å that are parallel in this order have a mean cosine of −0.26, and the Ru–Ru pairs at 5.56 Å that are opposed in this order have a mean cosine of −0.26.", "In a classical Monte Carlo (UppASD) the cooled state orders at 2.6 K, against 6.0 K in mean field. Since that state isn't the collinear order that was calculated, neither of its temperatures is given as a value.", "The remaining notes are on the crystal's structure and ground state.", "Without a U, the gap in r²SCAN of a compound with moments on an open d shell can be several times too narrow.", "The ground state leaves out spin–orbit coupling, which is strong on Ru, and can change or remove the moments, and with them the order and any gap."]}, "run_times": {"this_property": ["r²SCAN single point, 19 runs (28 atoms, spin-polarised): from 5 s (18 k-points) to 33 s (20 k-points) on 16 vCPUs, summing to 5.2 min.", "r²SCAN single point, 2 runs (14 atoms, 30 k-points, spin-polarised): 25 to 39 s each on 4 vCPUs (Intel Xeon).", "UppASD, classical Heisenberg Monte Carlo temperature scan with the model's ground state (4 spins and 40 couplings per cell, supercells of some thousands of spins): 26 s on 16 vCPUs (Intel Xeon).", "Together these used 95 vCPU-minutes."]}}